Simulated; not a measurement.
{"material": "Cd(0001) on B-ended Mo₂B(001) (CuAl₂ structure)", "family": "metal films on borides", "design": {"metal": "Cd(0001)", "substrate": "Mo2B(001):B"}, "interface": "Cd(0001) on B-ended Mo₂B(001) (CuAl₂ structure)", "metal_structure": "hcp", "model": "A clean film on a clean face, at 0 K. It is strained to a common cell with at least six of its atoms to a layer, and never to a smaller one or a multiple of that, even where the two lattices match, so it usually meets the face at many different sites. The work of adhesion is the work to part them, or twice the metal's surface energy if that is less. The contact angle follows from it by the Young–Dupré equation.", "method": "r²SCAN+rVV10 with PAW at 450 eV, in the DFT code. The learned potential PET-MAD searched for the face's reconstruction and the film's placing, and DFT relaxed the lowest that it found, with the ceramic's lower half held and the film's outer layers rigid. There is no dipole correction. The metal's surface energy is for the film's own strain, by r²SCAN+rVV10, with its own PAW datasets and a smooth cutoff centred on 390 eV. The crystal was strained in the plane as the film is, and its planes' spacing was relaxed. A slab of eight such planes, with one cell in the plane and so no room to reconstruct, was relaxed along its normal, and counted from that crystal. Left free, its planes had moved sideways by under 0.5 Å. With no strain that method gives 0.46 J/m², against 0.46 at 450 eV in the DFT code. Each material's crystal, the ceramic's surface energy and an insulator's band edges were calculated once beforehand, and aren't among this design's timed runs. The crystals and edges are from the DFT code, and a surface energy whose method isn't given above is from the DFT code.", "check_against_measurements": {"summary": "The work of adhesion was compared with published wetting, mostly read at second hand (Samsonov 1973, Passerone 2006 and 2007, and others). Nearly all is of liquid drops, whose works were divided by 0.78, the median ratio of the liquids' measured tensions to the calculated surface energies. On 18 pairs, changes were 1.21 J/m² off, against 1.36 for predicting none. All 18 were calculated to wet fully, though 13 were measured at over 90°, perhaps on oxidised faces. Each value is then twice the metal's surface energy, whatever the substrate. With one disputed pair, Cu on TiB₂, the method is no better than predicting no change. The height is unchecked. Those pairs are all on TiB₂, ZrB₂ and HfB₂, so the other borides are unchecked, as are films of Sb, Bi and compounds.", "properties": {"work of adhesion": {"bar": "missed, with an error in a change of 1.21 J/m² where at most 0.45 was allowed, and 55% of signs right where 80% were needed", "least_change_taken_as_resolved": "1.3 J/m²"}}}, "warnings": ["This face's ending names its highest atoms, or an ionic crystal's highest cation, which needn't make up its whole outer plane."], "caution": "Some of these results are doubtful; see the notes after them.", "work_of_adhesion_J_per_m2": 1.01, "work_to_part_J_per_m2": 1.96, "work_to_part_before_sides_relax_J_per_m2": 2.27, "work_to_part_by_PET_MAD_J_per_m2": 1.54, "given_back_as_sides_relax_J_per_m2": {"film": 0.27, "ceramic": 0.04}, "contact_angle_degrees": 0, "metal_surface_energy_J_per_m2": 0.51, "ceramic_surface_energy_mean_of_both_faces_J_per_m2": 3.36, "first_layer_above_highest_ceramic_atom_angstrom": 1.79, "first_layer_to_nearest_ceramic_atom": {"Cd–Mo": {"least_angstrom": 2.83, "mean_angstrom": 2.88, "film_atoms": 15, "film_atoms_near_the_least": 15, "near_means_within_angstrom": 0.35}, "Cd–B": {"least_angstrom": 2.5, "mean_angstrom": 2.64, "film_atoms": 15, "film_atoms_near_the_least": 15, "near_means_within_angstrom": 0.35}}, "in_the_top_angstrom_of_a_cell_of_the_bare_face": "2 B and 4 Mo", "area_angstrom2": 122.3, "film_principal_strains": [0.0537, 0.0139], "angle_as_laid_between_film_shortest_in_plane_bond_and_face_shortest_repeat_degrees": 14.0, "k_mesh": [3, 3, 1], "crystals": ["Mo₂B is indexed in I4/mcm, with a = 5.530 Å, c = 4.740 Å, as DFT relaxed it. It started from the Crystallography Open Database's entry 1511240, which PET-MAD relaxed first."], "structure_relaxed_by_PET_MAD": {"cell_angstrom": [[11.06, 0.0, 0.0], [0.0, 11.06, 0.0], [0.0, 0.0, 28.664]], "elements": ["Mo", "Mo", "Mo", "Mo", "Mo", "Mo", "Mo", "Mo", "Mo", "Mo", "Mo", "Mo", "Mo", "Mo", "Mo", "Mo", "B", "B", "B", "B", "B", "B", "B", "B", "Mo", "Mo", "Mo", "Mo", "Mo", "Mo", "Mo", "Mo", "Mo", "Mo", "Mo", "Mo", "Mo", "Mo", "Mo", "Mo", "B", "B", "B", "B", "B", "B", "B", "B", "Mo", "Mo", "Mo", "Mo", "Mo", "Mo", "Mo", "Mo", "Mo", "Mo", "Mo", "Mo", "Mo", "Mo", "Mo", "Mo", "B", "B", "B", "B", "B", "B", "B", "B", "Mo", "Mo", "Mo", "Mo", "Mo", "Mo", "Mo", "Mo", "Mo", "Mo", "Mo", "Mo", "Mo", "Mo", "Mo", "Mo", "B", "B", "B", "B", "B", "B", "B", "B", "Cd", "Cd", "Cd", "Cd", "Cd", "Cd", "Cd", "Cd", "Cd", "Cd", "Cd", "Cd", "Cd", "Cd", "Cd", "Cd", "Cd", "Cd", "Cd", "Cd", "Cd", "Cd", "Cd", "Cd", "Cd", "Cd", "Cd", "Cd", "Cd", "Cd", "Cd", "Cd", "Cd", "Cd", "Cd", "Cd", "Cd", "Cd", "Cd", "Cd", "Cd", "Cd", "Cd", "Cd", "Cd", "Cd", "Cd", "Cd", "Cd", "Cd", "Cd", "Cd", "Cd", "Cd", "Cd", "Cd", "Cd", "Cd", "Cd", "Cd"], "positions_angstrom": [[3.636, 0.998, 5.507], [3.636, 6.528, 5.507], [9.166, 0.998, 5.507], [9.166, 6.528, 5.507], [0.992, 1.898, 5.504], [0.992, 7.428, 5.504], [6.522, 1.898, 5.504], [6.522, 7.428, 5.504], [1.894, 4.54, 5.502], [1.894, 10.07, 5.502], [7.424, 4.54, 5.502], [7.424, 10.07, 5.502], [4.539, 3.633, 5.5], [4.539, 9.163, 5.5], [10.069, 3.633, 5.5], [10.069, 9.163, 5.5], [2.765, 2.768, 6.698], [2.765, 8.298, 6.698], [8.295, 2.768, 6.698], [8.295, 8.298, 6.698], [-0.0, 11.059, 6.406], [-0.0, 5.529, 6.406], [5.53, 11.059, 6.406], [5.53, 5.529, 6.406], [0.936, 3.733, 7.783], [0.936, 9.263, 7.783], [6.466, 3.733, 7.783], [6.466, 9.263, 7.783], [3.732, 4.594, 7.783], [3.732, 10.124, 7.783], [9.263, 4.594, 7.783], [9.263, 10.124, 7.783], [4.595, 1.799, 7.784], [4.595, 7.329, 7.784], [10.125, 1.799, 7.784], [10.125, 7.329, 7.784], [1.799, 0.935, 7.784], [1.799, 6.465, 7.784], [7.329, 0.935, 7.784], [7.329, 6.465, 7.784], [2.765, 2.765, 8.983], [2.765, 8.295, 8.983], [8.295, 2.765, 8.983], [8.295, 8.295, 8.983], [0.0, 0.0, 8.982], [0.0, 5.53, 8.982], [5.53, 0.0, 8.982], [5.53, 5.53, 8.982], [3.698, 0.943, 10.196], [3.704, 6.475, 10.202], [9.23, 0.941, 10.186], [9.233, 6.469, 10.196], [0.941, 1.825, 10.2], [0.948, 7.355, 10.201], [6.466, 1.834, 10.185], [6.472, 7.359, 10.202], [1.823, 4.584, 10.203], [1.828, 10.114, 10.203], [7.353, 4.589, 10.202], [7.354, 10.114, 10.191], [4.584, 3.708, 10.198], [4.586, 9.234, 10.201], [10.114, 3.702, 10.198], [10.123, 9.227, 10.183], [0.008, -0.007, 11.395], [-0.001, 5.523, 11.406], [5.52, -0.004, 11.393], [5.53, 5.534, 11.41], [2.76, 2.764, 11.414], [2.77, 8.296, 11.422], [8.291, 2.773, 11.404], [8.294, 8.286, 11.401], [0.91, 3.675, 12.549], [0.929, 9.219, 12.555], [6.454, 3.695, 12.554], [6.463, 9.228, 12.556], [3.684, 4.607, 12.548], [3.695, 10.137, 12.567], [9.217, 4.603, 12.557], [9.224, 10.134, 12.51], [4.606, 1.847, 12.537], [4.612, 7.376, 12.559], [10.12, 1.823, 12.544], [10.144, 7.369, 12.537], [1.838, 0.918, 12.557], [1.84, 6.449, 12.55], [7.367, 0.925, 12.508], [7.371, 6.457, 12.562], [2.761, 2.764, 13.301], [2.767, 8.286, 13.302], [8.296, 2.741, 13.286], [8.316, 8.3, 13.285], [-0.023, -0.001, 13.29], [-0.001, 5.523, 13.298], [5.536, 0.018, 13.285], [5.522, 5.53, 13.299], [3.72, 6.483, 15.146], [6.581, 7.486, 15.169], [4.701, 9.35, 15.191], [4.563, 14.738, 15.134], [9.293, 6.535, 15.145], [7.572, 10.341, 15.026], [6.768, 12.986, 15.137], [7.234, 4.731, 15.204], [11.972, 7.327, 15.15], [10.215, 9.522, 15.131], [11.853, 12.699, 15.148], [9.894, 3.537, 15.154], [13.005, 10.022, 15.2], [14.834, 12.066, 15.156], [12.784, 15.556, 15.142], [5.41, 4.52, 17.783], [7.61, 6.604, 17.781], [6.699, 9.563, 17.734], [5.981, 12.499, 17.854], [10.585, 5.981, 17.702], [9.633, 8.883, 17.854], [8.907, 11.778, 17.276], [8.315, 14.629, 17.762], [13.507, 5.35, 17.805], [12.708, 8.287, 17.796], [11.779, 11.167, 17.744], [11.266, 14.118, 17.742], [4.603, 7.459, 17.755], [3.743, 10.455, 17.78], [14.17, 13.466, 17.667], [4.098, 5.687, 20.378], [6.31, 7.899, 20.378], [5.572, 10.848, 20.378], [4.835, 13.798, 20.378], [9.259, 7.162, 20.378], [8.522, 10.111, 20.378], [7.784, 13.06, 20.378], [7.047, 4.95, 20.378], [12.208, 6.424, 20.378], [11.471, 9.374, 20.378], [10.734, 12.323, 20.378], [9.996, 4.212, 20.378], [14.421, 8.636, 20.378], [13.683, 11.586, 20.378], [12.946, 14.535, 20.378], [5.327, 4.458, 23.164], [7.539, 6.67, 23.164], [6.801, 9.619, 23.164], [6.064, 12.569, 23.164], [10.488, 5.933, 23.164], [9.751, 8.882, 23.164], [9.013, 11.831, 23.164], [8.276, 14.781, 23.164], [13.437, 5.195, 23.164], [12.7, 8.145, 23.164], [11.963, 11.094, 23.164], [11.225, 14.044, 23.164], [4.589, 7.407, 23.164], [3.852, 10.357, 23.164], [14.175, 13.306, 23.164]]}, "structure_relaxed_by_DFT": {"cell_angstrom": [[11.06, 0.0, 0.0], [0.0, 11.06, 0.0], [0.0, 0.0, 28.664]], "elements": ["Mo", "Mo", "Mo", "Mo", "Mo", "Mo", "Mo", "Mo", "Mo", "Mo", "Mo", "Mo", "Mo", "Mo", "Mo", "Mo", "B", "B", "B", "B", "B", "B", "B", "B", "Mo", "Mo", "Mo", "Mo", "Mo", "Mo", "Mo", "Mo", "Mo", "Mo", "Mo", "Mo", "Mo", "Mo", "Mo", "Mo", "B", "B", "B", "B", "B", "B", "B", "B", "Mo", "Mo", "Mo", "Mo", "Mo", "Mo", "Mo", "Mo", "Mo", "Mo", "Mo", "Mo", "Mo", "Mo", "Mo", "Mo", "B", "B", "B", "B", "B", "B", "B", "B", "Mo", "Mo", "Mo", "Mo", "Mo", "Mo", "Mo", "Mo", "Mo", "Mo", "Mo", "Mo", "Mo", "Mo", "Mo", "Mo", "B", "B", "B", "B", "B", "B", "B", "B", "Cd", "Cd", "Cd", "Cd", "Cd", "Cd", "Cd", "Cd", "Cd", "Cd", "Cd", "Cd", "Cd", "Cd", "Cd", "Cd", "Cd", "Cd", "Cd", "Cd", "Cd", "Cd", "Cd", "Cd", "Cd", "Cd", "Cd", "Cd", "Cd", "Cd", "Cd", "Cd", "Cd", "Cd", "Cd", "Cd", "Cd", "Cd", "Cd", "Cd", "Cd", "Cd", "Cd", "Cd", "Cd", "Cd", "Cd", "Cd", "Cd", "Cd", "Cd", "Cd", "Cd", "Cd", "Cd", "Cd", "Cd", "Cd", "Cd", "Cd"], "positions_angstrom": [[3.636, 0.998, 5.507], [3.636, 6.528, 5.507], [9.166, 0.998, 5.507], [9.166, 6.528, 5.507], [0.992, 1.898, 5.504], [0.992, 7.428, 5.504], [6.522, 1.898, 5.504], [6.522, 7.428, 5.504], [1.894, 4.54, 5.502], [1.894, 10.07, 5.502], [7.424, 4.54, 5.502], [7.424, 10.07, 5.502], [4.539, 3.633, 5.5], [4.539, 9.163, 5.5], [10.069, 3.633, 5.5], [10.069, 9.163, 5.5], [2.765, 2.768, 6.698], [2.765, 8.298, 6.698], [8.295, 2.768, 6.698], [8.295, 8.298, 6.698], [-0.0, 11.059, 6.406], [-0.0, 5.529, 6.406], [5.53, 11.059, 6.406], [5.53, 5.529, 6.406], [0.936, 3.733, 7.783], [0.936, 9.263, 7.783], [6.466, 3.733, 7.783], [6.466, 9.263, 7.783], [3.732, 4.594, 7.783], [3.732, 10.124, 7.783], [9.263, 4.594, 7.783], [9.263, 10.124, 7.783], [4.595, 1.799, 7.784], [4.595, 7.329, 7.784], [10.125, 1.799, 7.784], [10.125, 7.329, 7.784], [1.799, 0.935, 7.784], [1.799, 6.465, 7.784], [7.329, 0.935, 7.784], [7.329, 6.465, 7.784], [2.765, 2.765, 8.983], [2.765, 8.295, 8.983], [8.295, 2.765, 8.983], [8.295, 8.295, 8.983], [0.0, 0.0, 8.982], [0.0, 5.53, 8.982], [5.53, 0.0, 8.982], [5.53, 5.53, 8.982], [3.708, 0.947, 10.175], [3.716, 6.48, 10.175], [9.245, 0.95, 10.172], [9.241, 6.473, 10.174], [0.948, 1.818, 10.176], [0.951, 7.346, 10.174], [6.474, 1.824, 10.168], [6.48, 7.347, 10.183], [1.819, 4.579, 10.176], [1.823, 10.114, 10.178], [7.351, 4.585, 10.178], [7.349, 10.111, 10.17], [4.582, 3.712, 10.175], [4.582, 9.243, 10.182], [10.113, 3.711, 10.174], [10.121, 9.235, 10.166], [0.01, -0.001, 11.37], [0.003, 5.523, 11.371], [5.529, -0.001, 11.365], [5.532, 5.535, 11.377], [2.76, 2.765, 11.384], [2.774, 8.293, 11.384], [8.298, 2.774, 11.377], [8.296, 8.291, 11.374], [0.916, 3.676, 12.53], [0.936, 9.218, 12.525], [6.463, 3.696, 12.532], [6.471, 9.231, 12.545], [3.685, 4.604, 12.525], [3.697, 10.137, 12.549], [9.224, 4.609, 12.537], [9.227, 10.141, 12.495], [4.609, 1.851, 12.52], [4.614, 7.38, 12.542], [10.122, 1.826, 12.538], [10.147, 7.373, 12.518], [1.848, 0.925, 12.537], [1.847, 6.447, 12.524], [7.38, 0.933, 12.501], [7.377, 6.462, 12.547], [2.759, 2.765, 13.33], [2.768, 8.283, 13.318], [8.301, 2.752, 13.303], [8.325, 8.31, 13.31], [-0.013, -0.002, 13.303], [0.006, 5.524, 13.323], [5.546, 0.026, 13.302], [5.522, 5.532, 13.316], [3.721, 6.444, 15.102], [6.574, 7.483, 15.138], [4.702, 9.351, 15.14], [4.582, 14.706, 15.096], [9.295, 6.516, 15.124], [7.596, 10.33, 15.01], [6.8, 12.968, 15.111], [7.225, 4.72, 15.18], [11.986, 7.278, 15.114], [10.221, 9.474, 15.078], [11.785, 12.638, 15.114], [9.88, 3.534, 15.126], [12.996, 9.991, 15.159], [14.793, 12.064, 15.12], [12.784, 15.484, 15.138], [5.418, 4.513, 17.745], [7.598, 6.605, 17.752], [6.682, 9.555, 17.702], [5.938, 12.496, 17.791], [10.592, 5.955, 17.687], [9.62, 8.854, 17.783], [8.867, 11.773, 17.358], [8.335, 14.659, 17.73], [13.532, 5.376, 17.755], [12.708, 8.297, 17.748], [11.767, 11.142, 17.689], [11.276, 14.104, 17.687], [4.612, 7.469, 17.709], [3.739, 10.437, 17.733], [14.151, 13.456, 17.642], [4.098, 5.694, 20.268], [6.31, 7.906, 20.268], [5.573, 10.855, 20.268], [4.835, 13.805, 20.268], [9.259, 7.169, 20.268], [8.522, 10.118, 20.268], [7.785, 13.067, 20.268], [7.047, 4.957, 20.268], [12.209, 6.431, 20.268], [11.471, 9.381, 20.268], [10.734, 12.33, 20.268], [9.997, 4.219, 20.268], [14.421, 8.643, 20.268], [13.683, 11.593, 20.268], [12.946, 14.542, 20.268], [5.327, 4.465, 23.054], [7.539, 6.677, 23.054], [6.802, 9.626, 23.054], [6.064, 12.576, 23.054], [10.488, 5.94, 23.054], [9.751, 8.889, 23.054], [9.014, 11.838, 23.054], [8.276, 14.788, 23.054], [13.438, 5.202, 23.054], [12.7, 8.152, 23.054], [11.963, 11.101, 23.054], [11.226, 14.051, 23.054], [4.59, 7.414, 23.054], [3.852, 10.364, 23.054], [14.175, 13.313, 23.054]]}, "work_of_adhesion_is_capped": "The calculated work to part is larger than the metal's own work of cohesion, so the work of adhesion is the latter. The work to part is the interface's, and a margin of under about 0.1 J/m² doesn't settle which would break first.", "notes_on_the_results": {"warnings": ["The first layer's atoms have moved sideways against one another by 1.0 Å in rms, so that layer has turned or rearranged under the rest of the film, and the results are for that structure. In PET-MAD this placing takes 1.54 J/m² to part, against a median of 1.53 for all 16.", "To fit the cell, the film's area is enlarged by over 5%. The metal's surface energy is that strained film's. The comparison with measurements used unstrained ones, so it doesn't test this one.", "The work to part, the contact angle and any cap on the work of adhesion are the strained film's too. A thick film or a drop would shed the strain, and its values would need a less strained cell."]}, "run_times": ["search of a film's placings with PET-MAD (156 atoms): 248 s on 16 vCPUs (AMD EPYC).", "r²SCAN+rVV10 relaxation of a slab, 6 runs (60 to 156 atoms): 70 to 1,567 s each on 16 vCPUs (AMD EPYC).", "r²SCAN+rVV10 relaxation of a metal's crystal and slab, 4 runs (2 to 8 atoms): 20 to 42 s each on 16 vCPUs (AMD EPYC, Intel Xeon)."]}